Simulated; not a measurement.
{"formula": "Ba2RhGe", "space_group": "R3m", "property": "relaxed structure and formation energy", "method": {"name": "r²SCAN+rVV10", "program": "dft", "known_error": "On layered crystals in our tests, it missed measured formation enthalpies by 0.08 eV per atom and volumes by 1.9% on average. Its competing phases and elements may have used one too. Put on one zero, their energies agreed within 0.13 meV per atom in nine of ten, but about one magnetic run in fifty ended in another state."}, "notes": ["A learned potential took the relaxation's first steps, and DFT finished it. No distortion of lower symmetry was looked for, except any that an order of spins or orbitals brings, so the crystal may be unstable against one.", "The hull is built from a list of measured and predicted phases of these elements, in the same method. Most of those were relaxed by a learned potential and then loosely by DFT, which in a few left the potential's cell as it was.", "In our tests the cohesive energies of 22 transition metals missed by 0.4 eV per atom on average, and a compound carries its elements' errors in proportion.", "The states at the Fermi level are averaged over about 0.1 eV.", "A label such as Ba1 counts that element's sites, in the structure's order.", "The formation energy is relative to bcc Ba, fcc Rh and diamond Ge.", "Our list of phases has no other structure of this formula, so none was compared.", "r²SCAN+rVV10 can give a metal moments that are too large, or that the real one lacks, and can choose the wrong order."], "caution": "Some of these results are doubtful; see the notes after them.", "structure": {"cell": {"a": 4.369, "c": 26.231}, "sites": [["Ba", "3a", 0, 0, 0], ["Ba", "3a", 0, 0, 0.1648], ["Rh", "3a", 0, 0, 0.4159], ["Ge", "3a", 0, 0, 0.7491]], "relaxed_in": "r²SCAN+rVV10", "before_relaxation": {"source": "a calculated one from the Alexandria database", "space_group": "R3m", "cell": {"a": 4.432, "c": 26.533}, "sites": [["Ba", "3a", 0, 0, 0], ["Ba", "3a", 0, 0, 0.1629], ["Rh", "3a", 0, 0, 0.4149], ["Ge", "3a", 0, 0, 0.748]]}}, "values": {"formation_energy_eV_per_atom": -0.548, "energy_above_hull_meV_per_atom": 51, "cohesive_energy_eV_per_atom": 4.13, "band_gap_eV": 0.0, "states_at_fermi_level_per_eV_per_atom": 1.0, "unenhanced_sommerfeld_coefficient_mJ_per_K2_per_mol_of_atoms": 2.35, "density_g_per_cm3": 5.17, "volume_Å3_per_atom": 36.13, "magnetic_order": "antiferromagnetic", "kind_of_order_is_decided_in_this_method": true, "net_moment_μB_per_formula_unit": 0.0, "dimensions_of_bonding": 2, "is_polar": true, "nearest_neighbours_Å": {"Rh–Ge": 2.52, "Ba–Ge": 3.32, "Ba–Rh": 3.32}, "neighbours": {"Ba1": "3 Ge at 3.32 Å and 3 Rh at 3.33 Å", "Ba2": "3 Rh at 3.32 Å and 3 Ge at 3.32 Å", "Rh": "3 Ge at 2.52 Å and 6 Ba (3 at 3.32 and 3 at 3.33 Å)", "Ge": "3 Rh at 2.52 Å and 6 Ba at 3.32 Å"}, "lowest_mixture_of_other_formulas": [{"formula": "BaRhGe", "space_group": "P4/nmm", "share_of_atoms": 0.562, "formation_energy_eV_per_atom": -0.76, "structure_is_from": "OQMD"}, {"formula": "Ba3Rh", "space_group": "C2/m", "share_of_atoms": 0.25, "formation_energy_eV_per_atom": -0.191, "structure_is_by_analogy": true}, {"formula": "Ba2Ge", "space_group": "Pnma", "share_of_atoms": 0.188, "formation_energy_eV_per_atom": -0.662, "structure_is_from": "the Materials Project"}], "energy_above_that_mixture_meV_per_atom": 51}, "notes_on_the_results": {"notes": ["The strongest bonds, judged by their lengths, form layers, and the shortest contact between those is Ba–Ba at 5.09 Å.", "The relaxed crystal is itself among the listed phases, one from Alexandria.", "In its magnetic order, a distortion strains the crystal by up to 1.5% and shifts atoms by up to 0.05 Å, which is averaged out in the structure that is given."]}, "run_times": {"relaxation_and_ground_state": ["The learned potential PET-MAD, first guess at the structure, which DFT may not use (4 atoms): 15 s on 4 vCPUs (AMD EPYC).", "r²SCAN+rVV10 single point, 4 runs: from 7 s (4 atoms, 256 k-points, light settings) to 18 s (4 atoms, 256 k-points, spin-polarised, light settings) on 4 vCPUs (AMD EPYC), summing to 53 s.", "r²SCAN+rVV10 single point, 3 runs (8 atoms, 128 k-points, spin-polarised, light settings): 14 to 20 s each on 16 vCPUs (AMD EPYC), summing to 49 s.", "r²SCAN+rVV10 relaxation, 5 runs (spin-polarised): from 26 s (4 atoms, 338 k-points, 6 steps) to 5.0 min (8 atoms, 864 k-points, 6 steps) on 16 vCPUs (AMD EPYC), summing to 8.8 min.", "r²SCAN+rVV10 single point with band energies (8 atoms, 864 k-points, bands at 227 k-points, spin-polarised): 2.3 min on 16 vCPUs (AMD EPYC).", "Together these used 3.3 vCPU-hours."]}}